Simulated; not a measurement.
{"formula": "Y2CuAl", "space_group": "Amm2", "property": "magnetic ground state among collinear orders", "method": {"name": "r²SCAN", "program": "dft", "known_error": "On metals with no moment on V to Ni or in an f shell in our tests, it told rightly whether a magnet has a net moment or is an antiferromagnet in 4 of 7, gave moments to 7 of 18 that have no magnetic order, and made weak magnets' moments several times too large. Its competing phases and elements may have used any of our builds. Put on one zero, their energies agreed within 0.13 meV per atom in nine of ten, but about one magnetic run in fifty ended in another state."}, "notes": ["The moments are spins alone, and a site's is that within a sphere whose radius is about 0.4 of its atom's shortest bond.", "A label such as Y1 counts that element's sites, in the structure's order.", "The polarisation is averaged over about 0.1 eV."], "caution": "Some of these results are doubtful; see the notes after them.", "structure": {"cell": {"a": 4.385, "b": 3.771, "c": 11.3}, "sites": [["Y", "2a", 0, 0, 0], ["Y", "2b", 0.5, 0, 0.2977], ["Cu", "2a", 0, 0, 0.7114], ["Al", "2b", 0.5, 0, 0.5834]], "relaxed_in": "r²SCAN", "starting_structure": "a calculated one from the Alexandria database"}, "values": {"magnetic_order": "ferromagnetic", "kind_of_order_is_decided_in_this_method": false, "net_moment_μB_per_formula_unit": 0.61, "magnetisation_T": 0.076, "site_moments_μB": {"Y1": 0.11, "Y2": 0.12}, "spin_polarisation_at_fermi_level_percent": 28, "list_of_orders": [{"order": "parallel spins", "energy_meV_per_magnetic_atom": 0}, {"order": "no moments", "energy_meV_per_magnetic_atom": 6.3}]}, "ground_state": {"method": "r²SCAN", "program": "dft", "energy_above_hull_meV_per_atom": 58}, "notes_on_the_results": {"notes": ["By their coarse meshes of k-points, the list's energies can be several meV off.", "Another structure of this formula, one from Alexandria in space group P4/mmm, lies 22 meV per atom below the crystal.", "The magnetic order is undecided, since a rougher run with opposed spins, which are slight within the atomic spheres, ended near or below parallel spins and wasn't followed up. The values are for the lowest of the other states. DFT often gives a metal weak moments that the real one lacks, so this one's may not be real.", "No state is clearly lower than this one, of those found from seven collinear starts. The list's distances and energies, per Y, are from rougher runs with fewer k-points, on the structure relaxed from parallel spins. With the two compared states relaxed and with the full k-points, the best other state lies 7.9 meV per Y higher. One rougher run, whose opposed spins are slight within the atomic spheres, ended 2.0 meV per Y above parallel spins, and isn't counted among the other states. So parallel spins may lead by less or not at all."]}}